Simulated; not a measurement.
{"material": "amorphous SiO₂/largely crystalline HfO₂ with an oxide layer of 75% Li and 25% V", "family": "dipole layers between amorphous silica and largely crystalline hafnia", "design": {"dopant": "V", "codopant": "Li", "share": 75}, "added_cations_1e14_per_cm2": {"Li": 5.44, "V": 1.81}, "method": "Learned potentials made this structure. NEP89 quenched the two films, and PET-MAD relaxed them, and then, with every mass set to 25 u, melted the middle of the stack at 5000 K, held it at 3200 K for 4.5 ps, cooled it to 1400 K in 9 ps and then to 100 K, and relaxed it. r²SCAN at 500 eV (PAW, Γ point, dipole correction) then relaxed it for up to 12 steps, towards 0.12 eV/Å. Atoms tagged 0 stayed where the potentials put them, and those tagged 2 moved as one body. The undoped stacks' and crystalline oxides' values were calculated beforehand in the DFT code, with the same PAW files. A threshold shift is the vacuum step of a blank, which is the same stack with a layer of HfO₂, less this stack's.", "check_against_measurements": "This method missed its check: for six elements, differences between mean shifts were 0.32 V off, where 0.25 was allowed and predicting no change gives 0.44. That supports a large change's direction, and not its size. The other quantities are unchecked. No measured shift was compared for Li. No measured shift was compared for V.", "limits": "There is no silicon channel, gate metal or fixed charge, and the layer was put at the interface by hand. The potentials have no explicit long-range electrostatics. PET-MAD's energies favour large dipoles more than r²SCAN's do, so it probably exaggerates differences between layers. The slab's free faces can set its gap. The melt's height is fixed by an assumed volume for each oxide, which the added thickness mostly repeats.", "note": "This is one small glass. Its step scatters from glass to glass by 0.6 to 1.2 V, depending on the layer, so only the mean of many is a prediction. A state's shares are as the DFT code divides it among the atoms, and another division would give other shares.", "zero_of_the_shifts": "The blank only adds HfO₂ to HfO₂, which should shift nothing, yet its vacuum step lies 0.26 ± 0.05 V from that of the stack with no layer, for an unknown cause. So the zero of these shifts is unsure by about that much, and those from the blank were mostly more negative than the measured ones.", "threshold_shift_of_all_cells_V": {"mean": -0.813, "standard_error": 0.087, "cells": 126, "mean_from_the_stack_with_no_layer": -0.547}, "r2SCAN": {"vacuum_step_hafnia_less_silica_eV": -1.292, "slab_gap_eV": 2.922, "highest_filled_state_shares": {"Si": 0.0, "O": 0.95, "Hf": 0.04, "Li": 0.0, "V": 0.0}, "lowest_empty_state_shares": {"Si": 0.0, "O": 0.29, "Hf": 0.04, "Li": 0.0, "V": 0.66}, "threshold_shift_V": -0.64, "largest_force_left_eV_per_angstrom": 0.115, "dopants": {"Li": {"effective_coordination_number": 3.5, "oxygen_bond_angstrom": 1.971, "share_of_its_oxygens_on_Si": 0.29, "share_of_its_oxygens_on_Hf": 0.71}, "V": {"effective_coordination_number": 3.82, "oxygen_bond_angstrom": 1.711, "share_of_its_oxygens_on_Si": 0.12, "share_of_its_oxygens_on_Hf": 0.75}}, "Si_O_Si_bridges": 46, "oxygens_on_one_Si": 4, "O_O_bonds": 0}, "structure_from_the_learned_potentials": {"cell_angstrom": [10.5, 10.5, 28.0], "elements": "Si O O O O Si Si O O O Si O Si O O Si Si O Si Si O O O O O O O Si O O Si O O O O O O O Si O Si Si O O Si O Si O O O O Si O O O O Si O O O Si O O Si O O Si O O Si Si Si O Hf Hf O O O O O O O O Hf O Hf O O O O O Hf O Hf O Hf O O O O O Hf Hf O O Hf Hf O O O O O Hf Hf O O O O Hf Hf O O O O Hf Hf O O O O Hf Hf O O Hf Hf O Hf Hf O O O Hf O Li O O Li O Li Li Li O O V O O Li O V", "tags": "0000010110110111001010101011001011000011011001010110110111100001101001002212221211111122212121211221211122121112221111221221121112222221122122111111111111111111", "positions_angstrom": [[2.89, 8.423, 5.777], [7.888, 6.806, 6.125], [8.286, 2.009, 7.104], [9.665, 8.575, 5.629], [4.387, 8.602, 5.202], [9.119, 2.114, 12.392], [6.776, 9.222, 8.659], [4.13, 3.263, 9.809], [0.791, 4.979, 13.12], [8.072, 8.752, 7.795], [10.381, 8.602, 11.219], [0.085, 5.184, 10.461], [1.938, 3.24, 6.844], [7.354, 10.458, 9.548], [8.385, 5.977, 13.473], [9.471, 6.133, 9.788], [1.843, 8.073, 8.318], [3.144, 2.26, 6.364], [8.071, 6.962, 12.223], [1.388, 6.0, 6.319], [6.215, 2.016, 10.529], [4.971, 0.527, 5.612], [1.262, 8.25, 12.086], [1.742, 9.541, 5.42], [8.194, 6.196, 10.792], [8.966, 5.626, 8.314], [10.154, 7.641, 9.904], [7.992, 4.426, 13.989], [0.643, 9.047, 7.777], [0.4, 2.81, 6.54], [0.317, 1.104, 10.111], [2.182, 4.626, 6.081], [4.085, 8.125, 11.702], [8.8, 3.832, 15.221], [7.006, 9.18, 5.367], [5.868, 2.868, 6.056], [1.496, 6.551, 7.85], [10.315, 5.756, 6.021], [2.594, 7.706, 11.265], [6.08, 8.236, 9.781], [8.16, 8.385, 6.2], [6.886, 0.622, 10.973], [8.059, 0.906, 12.043], [10.125, 0.452, 6.149], [8.85, 5.644, 6.69], [1.936, 1.423, 10.075], [0.329, 9.528, 6.239], [2.342, 8.314, 9.8], [4.987, 1.571, 8.116], [10.036, 2.205, 11.014], [2.449, 6.116, 11.339], [9.874, 1.693, 7.121], [0.01, 10.13, 10.726], [5.846, 10.07, 11.644], [2.157, 7.042, 5.342], [6.576, 7.586, 12.304], [5.631, 8.491, 11.342], [1.973, 3.638, 11.175], [9.163, 8.21, 12.234], [5.635, 9.435, 7.532], [4.702, 1.822, 6.523], [6.578, 3.609, 8.418], [3.113, 8.473, 7.394], [1.25, 5.024, 11.599], [10.209, 1.871, 13.536], [1.97, 3.516, 8.429], [2.546, 2.941, 9.837], [10.328, 1.296, 8.606], [8.047, 4.34, 6.226], [5.509, 2.647, 9.23], [7.188, 3.207, 6.948], [5.518, 9.542, 5.918], [3.466, 2.131, 20.971], [10.465, 0.66, 22.364], [1.44, 7.512, 17.297], [6.961, 2.13, 20.975], [5.21, 4.618, 22.74], [5.216, 7.059, 22.791], [5.181, 8.767, 19.205], [5.217, 9.867, 22.737], [6.977, 6.186, 16.837], [1.953, 7.698, 15.325], [7.066, 8.745, 17.224], [3.511, 9.881, 18.548], [5.152, 7.296, 15.071], [10.469, 4.864, 18.633], [10.462, 4.658, 20.783], [10.46, 7.382, 20.978], [10.471, 9.91, 20.779], [10.292, 1.011, 16.924], [1.718, 9.865, 22.734], [3.667, 8.682, 15.425], [3.463, 4.659, 20.785], [3.557, 4.516, 18.615], [10.463, 2.133, 20.977], [6.837, 4.908, 18.696], [1.67, 8.668, 19.064], [3.464, 7.38, 20.981], [8.711, 4.618, 22.739], [8.58, 6.038, 18.905], [6.968, 7.378, 20.972], [1.564, 2.158, 17.345], [8.644, 7.528, 17.552], [1.668, 3.496, 19.135], [1.718, 1.806, 22.787], [3.466, 0.66, 22.362], [5.403, 2.174, 17.176], [8.71, 7.062, 22.798], [5.28, 3.409, 19.126], [8.706, 0.836, 18.88], [10.322, 6.266, 17.104], [3.47, 9.904, 20.78], [6.964, 5.912, 22.368], [8.712, 3.248, 21.266], [5.095, 5.939, 18.846], [5.128, 0.714, 18.575], [2.002, 5.907, 18.441], [0.05, 3.511, 17.158], [6.962, 0.662, 22.366], [8.713, 8.498, 21.263], [7.119, 1.033, 16.982], [1.711, 4.614, 22.739], [8.718, 9.871, 22.731], [3.513, 10.068, 14.02], [8.69, 2.345, 17.344], [1.713, 8.496, 21.263], [8.747, 8.768, 19.163], [1.75, 0.669, 18.675], [3.442, 2.919, 17.367], [5.211, 1.811, 22.793], [5.213, 3.25, 21.266], [5.216, 8.496, 21.264], [1.707, 7.057, 22.793], [6.964, 9.908, 20.782], [10.459, 5.91, 22.369], [6.951, 10.166, 18.604], [1.915, 1.768, 15.363], [1.714, 3.248, 21.263], [3.461, 5.91, 22.37], [3.526, 8.011, 17.418], [8.712, 1.811, 22.793], [6.965, 4.656, 20.784], [10.387, 10.193, 18.627], [8.772, 3.52, 19.05], [5.564, 7.588, 17.788], [4.863, 1.879, 15.259], [8.218, 3.456, 12.678], [1.45, 2.395, 12.626], [3.245, 2.036, 13.101], [0.203, 0.883, 14.991], [0.972, 6.709, 13.934], [3.736, 7.17, 19.122], [6.394, 4.695, 14.409], [6.92, 3.536, 17.202], [3.425, 1.271, 14.513], [10.297, 8.786, 17.143], [3.478, 10.355, 16.596], [0.043, 3.672, 14.49], [4.506, 5.076, 16.463], [5.747, 5.778, 15.631]]}, "structure_after_r2SCAN": {"cell_angstrom": [10.5, 10.5, 28.0], "elements": "Si O O O O Si Si O O O Si O Si O O Si Si O Si Si O O O O O O O Si O O Si O O O O O O O Si O Si Si O O Si O Si O O O O Si O O O O Si O O O Si O O Si O O Si O O Si Si Si O Hf Hf O O O O O O O O Hf O Hf O O O O O Hf O Hf O Hf O O O O O Hf Hf O O Hf Hf O O O O O Hf Hf O O O O Hf Hf O O O O Hf Hf O O O O Hf Hf O O Hf Hf O Hf Hf O O O Hf O Li O O Li O Li Li Li O O V O O Li O V", "tags": "0000010110110111001010101011001011000011011001010110110111100001101001002212221211111122212121211221211122121112221111221221121112222221122122111111111111111111", "positions_angstrom": [[2.89, 8.423, 5.777], [7.888, 6.806, 6.125], [8.286, 2.009, 7.104], [9.665, 8.575, 5.629], [4.387, 8.602, 5.202], [9.116, 2.175, 12.305], [6.776, 9.222, 8.659], [4.131, 3.294, 9.794], [0.822, 5.083, 13.075], [8.072, 8.752, 7.795], [10.404, 8.618, 11.182], [0.087, 5.21, 10.432], [1.938, 3.24, 6.844], [7.353, 10.46, 9.542], [8.424, 6.009, 13.416], [9.48, 6.157, 9.764], [1.843, 8.073, 8.318], [3.144, 2.26, 6.364], [8.092, 7.003, 12.179], [1.388, 6.0, 6.319], [6.198, 2.016, 10.523], [4.971, 0.527, 5.612], [1.271, 8.225, 12.054], [1.742, 9.541, 5.42], [8.199, 6.241, 10.753], [8.966, 5.626, 8.314], [10.172, 7.665, 9.868], [7.929, 4.46, 13.809], [0.643, 9.047, 7.777], [0.4, 2.81, 6.54], [0.344, 1.123, 10.098], [2.182, 4.626, 6.081], [4.098, 8.132, 11.698], [8.682, 3.786, 15.046], [7.006, 9.18, 5.367], [5.868, 2.868, 6.056], [1.496, 6.551, 7.85], [10.315, 5.756, 6.021], [2.618, 7.716, 11.229], [6.075, 8.236, 9.77], [8.16, 8.385, 6.2], [6.893, 0.636, 10.961], [8.071, 0.939, 12.017], [10.125, 0.452, 6.149], [8.85, 5.644, 6.69], [1.959, 1.429, 10.06], [0.329, 9.528, 6.239], [2.353, 8.361, 9.787], [4.987, 1.571, 8.116], [10.028, 2.237, 10.94], [2.481, 6.128, 11.24], [9.874, 1.693, 7.121], [0.048, 10.153, 10.733], [5.868, 10.075, 11.639], [2.157, 7.042, 5.342], [6.599, 7.609, 12.28], [5.641, 8.503, 11.327], [1.945, 3.662, 11.152], [9.184, 8.246, 12.198], [5.635, 9.435, 7.532], [4.702, 1.822, 6.523], [6.578, 3.609, 8.418], [3.113, 8.473, 7.394], [1.264, 5.068, 11.55], [10.19, 1.991, 13.467], [1.97, 3.516, 8.429], [2.553, 2.953, 9.839], [10.328, 1.296, 8.606], [8.047, 4.34, 6.226], [5.502, 2.657, 9.226], [7.188, 3.207, 6.948], [5.518, 9.542, 5.918], [3.518, 2.308, 20.611], [10.517, 0.838, 22.004], [1.49, 7.696, 16.973], [7.013, 2.307, 20.616], [5.262, 4.795, 22.381], [5.268, 7.236, 22.432], [5.246, 8.926, 18.852], [5.269, 10.044, 22.377], [6.967, 6.327, 16.473], [2.008, 7.933, 15.016], [7.119, 8.896, 16.866], [3.592, 10.067, 18.217], [5.174, 7.464, 14.737], [10.524, 5.021, 18.25], [10.514, 4.835, 20.424], [10.512, 7.559, 20.619], [10.522, 10.086, 20.42], [10.357, 1.206, 16.6], [1.77, 10.042, 22.375], [3.74, 8.875, 15.112], [3.515, 4.836, 20.426], [3.606, 4.693, 18.254], [10.515, 2.31, 20.618], [6.868, 5.075, 18.355], [1.707, 8.846, 18.721], [3.515, 7.556, 20.621], [8.763, 4.795, 22.38], [8.618, 6.205, 18.524], [7.02, 7.555, 20.613], [1.628, 2.34, 16.976], [8.699, 7.701, 17.194], [1.704, 3.654, 18.761], [1.769, 1.983, 22.428], [3.518, 0.837, 22.002], [5.43, 2.284, 16.848], [8.761, 7.239, 22.439], [5.294, 3.581, 18.794], [8.752, 0.992, 18.52], [10.38, 6.444, 16.742], [3.521, 10.081, 20.421], [7.016, 6.089, 22.008], [8.764, 3.425, 20.906], [5.142, 6.112, 18.506], [5.21, 0.886, 18.303], [2.051, 6.083, 18.096], [0.159, 3.728, 16.71], [7.014, 0.84, 22.007], [8.765, 8.675, 20.904], [7.166, 1.182, 16.625], [1.763, 4.791, 22.38], [8.769, 10.048, 22.372], [3.588, 10.227, 13.684], [8.71, 2.537, 16.92], [1.765, 8.672, 20.904], [8.805, 8.932, 18.803], [1.827, 0.834, 18.284], [3.501, 3.099, 16.992], [5.263, 1.988, 22.434], [5.264, 3.427, 20.906], [5.268, 8.673, 20.905], [1.759, 7.234, 22.434], [7.016, 10.085, 20.423], [10.511, 6.087, 22.009], [7.023, 10.326, 18.252], [2.01, 1.903, 14.987], [1.766, 3.425, 20.904], [3.512, 6.087, 22.011], [3.569, 8.221, 17.09], [8.763, 1.988, 22.433], [7.016, 4.833, 20.425], [10.438, 10.379, 18.278], [8.862, 3.686, 18.648], [5.61, 7.76, 17.42], [4.992, 2.065, 14.89], [8.201, 3.524, 12.5], [1.488, 2.544, 12.74], [3.392, 2.169, 12.756], [0.31, 0.905, 14.769], [0.987, 6.879, 13.757], [3.79, 7.342, 18.777], [6.334, 4.774, 14.119], [6.895, 3.678, 16.909], [3.558, 1.428, 14.174], [10.347, 8.974, 16.786], [3.696, 10.582, 16.264], [0.024, 3.858, 14.498], [4.463, 5.305, 16.156], [5.725, 5.938, 15.303]]}, "run_times": ["melt and quench of 2 cells with the learned potential PET-MAD, 64 runs (160 atoms): 2,052 to 5,844 s each on 4 vCPUs (AMD EPYC, Intel Xeon).", "r²SCAN relaxation, 127 runs (160 atoms): 99 to 671 s each on 16 vCPUs (AMD EPYC, Intel Xeon).", "HSE06 single point, 4 runs (160 atoms): 463 to 882 s each on 16 vCPUs (AMD EPYC, Intel Xeon)."]}